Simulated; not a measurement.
{"compound": "La(iPr-guan)3", "formula": "C27H60LaN9", "g_per_mol": 649.7, "ligands_with_charges_guessed_from_their_bond_lengths": {"iPr-guan": "CC(C)N=C(N(C)C)[N-]C(C)C, bound by 2 N in the start"}, "crystal": "This packing is hypothetical. The start is the measured structure of Nd(iPr-guan)3 (at 112 K, Cwik et al., 2019, doi:10.1039/c8dt04317e; COD 7048298), with its Nd replaced by La. A real crystal of the compound, if there is one, may pack or join in another way, which would probably make it less volatile. As it's used here, it's in C2/c and is made of molecules, with 4 C27H60LaN9 in a primitive cell.", "method": "Plane-wave PAW DFT in VASP 6.6.1, at 520 eV, without spin–orbit coupling. rev-vdW-DF2 relaxed the crystal, with its cell and in its starting symmetry unless a mode at Γ proved clearly unstable, and the free molecule. r²SCAN-D4, r²SCAN+rVV10 and, in all but the dearest crystals, PBE0-D4 are single points on those structures. The compound is taken to stay this crystal and to evaporate whole: melting, other crystal forms, the loss of a ligand and decomposition weren't calculated, so a value doesn't show that it can be sublimed. Each molecule is in a cube that keeps it over 9 Å from its images, with a dipole correction. The crystal's k-mesh is 2×2×1 for its energies, in a primitive cell of 11.3×11.3×28.7 Å, and repeats over at least 10.5 Å for its relaxation. PBE0's exact exchange is cut off at 7 Å in both phases. No larger or smaller molecule was tried in the vapour. Its vibrations weren't calculated, so it has no vapour pressure, and the crystal's stability is untested.", "known_errors": ["In a check against measurements, rev-vdW-DF2 met our marks for enthalpies and temperatures, but missed our mark for changes between like compounds. They're mostly halides, carbonyls, cyclopentadienyls and β-diketonates, with no amide or alkoxide. Some vibrations, single points and gases' shapes were redone after its first scores.", "On 69 measured crystals the enthalpy's mean error was 13% in rev-vdW-DF2, 13% in r²SCAN-D4, 19% in r²SCAN+rVV10 and 11% in PBE0-D4, with biases of +8%, +3%, +17% and +3%. Part of that is the measurements', as two of one compound differ by 13% on average, in the 39 that have several. In rev-vdW-DF2 the change between 92 like pairs was off by 14 kJ/mol (81% of its mean size), with the right sign in 40 of the 53 changes of 10 kJ/mol or more.", "On 29, the kelvins at which a measured pressure is reached were off by 8%, 12%, 8% and 12%, in that order of methods, and the pressures by a mean 1.0, 1.6, 1.0 and 1.7 powers of ten. For the 16 metal-organics, hypothetical packings included, log10 of the calculated pressure over the measured one averaged +1.2, +1.9, +0.1 and +2.4, and 9 M(acac)3's entropies of sublimation were 12 to 20% too high, which r²SCAN+rVV10's high enthalpies offset.", "Hypothetical packings were off by 24% in 25 enthalpies and 15% in 6 temperatures, in rev-vdW-DF2. The worst temperature, ZrBr4's, was off by -44%.", "A second DFT program, our DFT code, repeated 44 early crystals' static energies on the same structures. It differed by a mean 1.5% in r²SCAN+rVV10, but was always lower in rev-vdW-DF2: by 4 to 7% for compounds with carbon, and by up to 18% for halides.", "In small crystals, 680 eV (six tested) or finer grids (five) moved the static energies by 0.6% at most. Another 3 Å on the least vacuum and the mesh's least repeat (eleven) moved them by up to 0.3%, or 2% in SbI3. A larger cell for the vibrations moved six crystals' entropies by up to 1.6%, and their lowest optical modes by up to 7%, but in 39 whose first cell had forces of over 0.04 eV/Å it moved the entropy by up to 6%, and in 17 of those a low mode by 10 to 58%. ", "For a random 30 early molecules of over 35 atoms, a longer search of the gas's shapes, from another seed, gained at most 0.6 kJ/mol (0.3% of the static energy). "], "spin": {"net_unpaired_electrons": "0", "about": "No other spin of the crystal's own molecule was calculated."}, "sublimation": [{"change": "La(iPr-guan)3, crystal → La(iPr-guan)3, gas", "static_energy_kJ_per_mol": {"rev-vdW-DF2": 154.5, "r²SCAN-D4": 136.1, "r²SCAN+rVV10": 162.7, "PBE0-D4": 124.4, "range": "38.3 kJ/mol, 27% of their mean size"}, "enthalpy_at_298_K_kJ_per_mol_guessed_as_2RT_less": {"rev-vdW-DF2": 149.5, "r²SCAN-D4": 131.1, "r²SCAN+rVV10": 157.8, "PBE0-D4": 119.5, "range": "38.3 kJ/mol, 27% of their mean size"}}], "parts_of_the_first_static_energy_kJ_per_mol": {"parting_the_rigid_molecules_in_rev-vdW-DF2": 166.5, "their_relaxing_in_the_gas_in_rev-vdW-DF2": -12.0, "the_D4_term_of_r²SCAN-D4": 103.1, "the_D4_term_of_PBE0-D4": 158.8}, "in_rev-vdW-DF2": {"mean_bonds_Å": {"relaxed_crystal": {"La–N": 2.535}, "gas": {"La–N": 2.532}}, "crystal": {"density_g_per_cm3": 1.261, "short_contacts_between_molecules_Å": {"C···H": 2.78, "H···H": 2.22, "C···C": 3.55}, "space_group": "C2/c", "hall_symbol": "-C 2yc", "cell_Å_and_degrees": [18.804, 12.713, 28.656, 90.0, 92.628, 90.0], "fractional_sites": "La 0.3341 0.9486 0.3718; N 0.4090 0.6344 0.4135; N 0.1397 0.9779 0.2839; N 0.4339 0.2253 0.4368; N 0.3216 0.7732 0.4117; N 0.4194 0.7918 0.3684; N 0.2057 0.9979 0.3568; N 0.2664 0.9522 0.2927; N 0.4174 0.1062 0.3724; N 0.3610 0.0708 0.4397; C 0.8986 0.0969 0.4603; C 0.9331 0.0567 0.3808; C 0.1330 0.0189 0.2369; C 0.0740 0.9412 0.3027; C 0.5074 0.2547 0.4320; C 0.3950 0.2899 0.4684; C 0.7356 0.1366 0.3830; C 0.7020 0.2784 0.4389; C 0.5326 0.8774 0.3902; C 0.5162 0.7775 0.3143; C 0.1990 0.1808 0.3839; C 0.1283 0.0392 0.4215; C 0.2990 0.7794 0.2619; C 0.3211 0.9458 0.2168; C 0.3783 0.1989 0.3008; C 0.5065 0.1426 0.3148; C 0.4015 0.9512 0.5026; C 0.2979 0.0720 0.5133; C 0.7619 0.2066 0.4239; C 0.4966 0.7828 0.3655; C 0.1582 0.0770 0.3756; C 0.2715 0.8902 0.2499; C 0.4393 0.1821 0.3376; C 0.3694 0.0592 0.4904; C 0.3831 0.7324 0.3978; C 0.2040 0.9767 0.3107; C 0.4046 0.1341 0.4164; H 0.3849 0.6631 0.4828; H 0.4487 0.5611 0.4747; H 0.8562 0.0365 0.4618; H 0.8953 0.9894 0.3780; H 0.4860 0.5250 0.3918; H 0.4363 0.5925 0.3462; H 0.1157 0.9578 0.2112; H 0.1839 0.0520 0.2267; H 0.0929 0.0829 0.2351; H 0.0344 0.0052 0.3059; H 0.5850 0.4059 0.3373; H 0.5495 0.3804 0.2794; H 0.5128 0.3333 0.4157; H 0.5343 0.1965 0.4107; H 0.5354 0.2575 0.4668; H 0.4167 0.2854 0.5050; H 0.3388 0.2660 0.4675; H 0.3976 0.3731 0.4574; H 0.7176 0.1860 0.3530; H 0.6903 0.0872 0.3929; H 0.7779 0.0839 0.3715; H 0.6568 0.2322 0.4507; H 0.2211 0.8301 0.4677; H 0.1835 0.8289 0.4094; H 0.5119 0.9520 0.3753; H 0.5908 0.8763 0.3868; H 0.5218 0.8768 0.4277; H 0.4898 0.7105 0.2962; H 0.5742 0.7697 0.3111; H 0.4987 0.8498 0.2957; H 0.2459 0.1674 0.4078; H 0.6651 0.7409 0.3994; H 0.2178 0.2119 0.3507; H 0.0990 0.9646 0.4168; H 0.1720 0.0258 0.4478; H 0.5921 0.5983 0.4355; H 0.3509 0.7826 0.2815; H 0.3054 0.7324 0.2300; H 0.7611 0.2377 0.2837; H 0.3023 0.0261 0.2086; H 0.3246 0.9022 0.1837; H 0.3753 0.9521 0.2331; H 0.3623 0.1240 0.2839; H 0.3937 0.2540 0.2733; H 0.3312 0.2315 0.3173; H 0.4957 0.0667 0.2972; H 0.5505 0.1300 0.3410; H 0.5246 0.1985 0.2886; H 0.3667 0.8878 0.4883; H 0.4083 0.9412 0.5408; H 0.4541 0.9423 0.4875; H 0.2729 0.1483 0.5044; H 0.3042 0.0663 0.5517; H 0.2609 0.0093 0.5010; H 0.7760 0.1543 0.4538; H 0.5165 0.7109 0.3835; H 0.1132 0.0937 0.3505; H 0.2188 0.8807 0.2318; H 0.4509 0.2596 0.3538; H 0.4067 0.1190 0.5052"}, "gas": {"La(iPr-guan)3": {"search": "The learned potential OrbMol-v2 relaxed 40 shaken starts, with any groups turned, and no other isomer tried. DFT relaxed the shape that it has in the crystal's start, and the potential's lowest. They ended within 0.3 kJ/mol.", "ligand_atoms_at_bonding_distance": "La has 6 N", "dipole_D": 0.04, "structure_Å": "La 0.000 0.000 0.000; N 2.546 -3.008 -1.887; N -1.913 3.081 -2.435; N -0.632 -0.074 4.322; N 0.389 -2.099 -1.361; N 2.244 -1.012 -0.591; N -1.986 1.042 -1.175; N 0.006 2.146 -1.344; N 0.393 0.840 2.356; N -1.047 -0.916 2.115; C 2.228 -4.417 -1.838; C 3.754 -2.650 -2.596; C -1.630 4.487 -2.250; C -2.866 2.753 -3.472; C 0.459 0.091 5.257; C -1.944 -0.264 4.899; C -0.693 -1.605 -3.508; C -1.503 -3.495 -2.042; C 3.276 -1.447 1.593; C 4.314 0.174 -0.042; C -3.602 1.408 0.636; C -4.120 -0.151 -1.281; C 1.660 1.718 -3.107; C 2.008 3.553 -1.408; C -0.294 3.194 2.252; C 2.088 2.552 2.787; C -0.347 -3.269 2.134; C -2.786 -2.633 1.986; C -0.282 -2.701 -2.512; C 3.522 -1.127 0.111; C -3.412 1.139 -0.865; C 0.977 2.782 -2.234; C 0.616 2.163 2.937; C -1.421 -2.257 2.564; C 1.728 -2.042 -1.281; C -1.299 2.092 -1.653; C -0.429 -0.050 2.934; H 1.331 -4.572 -1.224; H 3.065 -4.979 -1.378; H 2.049 -4.848 -2.843; H 3.704 -3.018 -3.640; H 4.663 -3.081 -2.132; H 3.857 -1.557 -2.621; H -1.173 4.950 -3.147; H -0.947 4.616 -1.401; H -2.566 5.037 -2.030; H -3.872 3.174 -3.274; H -2.953 1.663 -3.562; H -2.522 3.156 -4.445; H 0.345 0.994 5.889; H 1.406 0.164 4.708; H 0.515 -0.785 5.933; H -2.011 -1.188 5.507; H -2.695 -0.314 4.100; H -2.195 0.589 5.560; H -1.231 -2.033 -4.370; H 0.198 -1.077 -3.885; H -1.350 -0.865 -3.018; H -2.030 -3.956 -2.892; H -1.212 -4.289 -1.337; H -2.212 -2.828 -1.524; H 2.647 -0.667 2.057; H 4.226 -1.505 2.150; H 2.756 -2.413 1.695; H 3.746 1.016 0.387; H 4.503 0.401 -1.102; H 5.281 0.115 0.482; H -3.128 0.611 1.235; H -4.672 1.453 0.900; H -3.138 2.368 0.915; H -3.997 -0.342 -2.358; H -3.695 -1.010 -0.735; H -5.197 -0.105 -1.054; H 2.153 0.959 -2.475; H 2.421 2.172 -3.764; H 0.917 1.207 -3.740; H 1.523 4.326 -0.790; H 2.753 4.041 -2.056; H 2.542 2.866 -0.732; H -0.107 3.212 1.164; H -0.119 4.207 2.652; H -1.353 2.938 2.414; H 2.366 2.580 1.720; H 2.744 1.822 3.287; H 2.283 3.548 3.214; H -0.215 -3.249 1.038; H -0.624 -4.294 2.433; H 0.620 -3.023 2.601; H -3.562 -1.918 2.301; H -3.090 -3.642 2.306; H -2.747 -2.624 0.884; H 0.395 -3.390 -3.051; H 4.128 -1.954 -0.302; H -3.878 1.983 -1.406; H 0.479 3.491 -2.921; H 0.362 2.172 4.013; H -1.485 -2.303 3.666"}}}, "run_times": ["r²SCAN single point on a molecule, to choose its spin, in VASP (97 atoms): 116 s on 32 vCPUs (AMD EPYC).", "rev-vdW-DF2 relaxation of a crystal and its cell in VASP (388 atoms): 2,789 s on 32 vCPUs (AMD EPYC).", "single points on a crystal, up to r²SCAN+rVV10, in VASP (388 atoms): 4,781 s on 32 vCPUs (AMD EPYC).", "single points on a crystal, up to PBE0, in VASP (388 atoms): 30,664 s on 32 vCPUs (AMD EPYC).", "rev-vdW-DF2 single point on a molecule in its crystal's shape, in VASP (97 atoms): 266 s on 32 vCPUs (AMD EPYC).", "a search of a molecule's shapes, with the learned potential OrbMol-v2 (97 atoms): 645 s on 8 vCPUs (AMD EPYC).", "rev-vdW-DF2 relaxation of a molecule in VASP, 2 runs (97 atoms): 1,970 to 4,268 s each on 32 vCPUs (AMD EPYC, Intel Xeon).", "single points on a molecule, up to r²SCAN+rVV10, in VASP (97 atoms): 995 s on 32 vCPUs (Intel Xeon).", "single points on a molecule, up to PBE0, in VASP (97 atoms): 479 s on 32 vCPUs (AMD EPYC)."]}